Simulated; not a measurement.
{"formula": "La5Pt2Au2", "space_group": "Cmce", "property": "orbital make-up of the electronic states", "method": {"name": "r²SCAN, with Löwdin's projections of the states", "program": "our DFT code", "known_error": "In our tests on 61 crystals, our DFT code and VASP agreed within 0.05 eV on a centre and 1 point on a share nine times in ten, but another choice of orbitals often changes a share by 10 to 60% of itself, and typically moves a centre by 0.1 eV, or by 0.3 for an early metal's d and 0.7 for a metal's p."}, "notes": ["Our DFT code projects the states on free atoms' orbitals, made orthogonal by Löwdin's method, and our own script averages over energy, so counts and shares are approximate.", "A shell's centre is the mean energy of the middle 80% of its filled states, over all its element's atoms, and its marks are the means around their 10% and 90% points. Its count includes its share of the bonds, so a formally empty shell has one too.", "Energies are from the Fermi level, and states are counted down to −12 eV, or −17 for La 5d. A shell may have gaps between its marks, so its centre is a mean and needn't be a level. Weight in a distant band can pull a mark far out, and the centre too.", "Densities of states are of both spins, and are converged to about 5%, except beside narrow peaks and in dips. Those at the Fermi level are averaged over about 0.1 eV, so beside a steep edge they take in its tail.", "The rest of the states lies in shells that aren't named, such as most elements' outer s, or in no orbital, as between the atoms. Most metals' empty p shells aren't projected on, so their neighbours' counts and shares take in part of that weight.", "The d shell of La is wide enough to take in part of the neighbours' states, so its weight in the filled states and at the Fermi level can be too high.", "The f shell of La is empty in the free atom, so its count is mixed in from other states, and its weight in the filled states and at the Fermi level depends much on the projection.", "These states are calculated without spin–orbit coupling, which would split Au 5d and Pt 5d."], "structure": {"cell": {"a": 16.099, "b": 7.757, "c": 8.033}, "sites": [["La", "4a", 0, 0, 0], ["La", "16g", 0.1325, 0.1659, 0.3308], ["Pt", "8f", 0, 0.1328, 0.6312], ["Au", "8d", 0.2076, 0, 0]], "relaxed_in": "r²SCAN", "starting_structure": "a calculated one from the Alexandria database"}, "values": {"filled_shells": {"La 5d": {"electrons_per_atom": 2.2, "centre_eV": -2.2, "lower_mark_eV": -5.0, "upper_mark_eV": -0.2}, "La 4f": {"electrons_per_atom": 0.2, "centre_eV": -2.17, "lower_mark_eV": -4.7, "upper_mark_eV": -0.1}, "Pt 5d": {"electrons_per_atom": 8.9, "centre_eV": -3.56, "lower_mark_eV": -4.3, "upper_mark_eV": -2.8}, "Au 5d": {"electrons_per_atom": 9.5, "centre_eV": -5.0, "lower_mark_eV": -5.2, "upper_mark_eV": -4.6}}, "states_at_the_fermi_level_per_eV_per_atom": 0.95, "mean_states_per_eV_per_atom_in_ranges_from_the_fermi_level": {"−1.5 to 0 eV": 0.67, "−0.3 to 0 eV": 1.03, "0 to 0.3 eV": 1.0, "0 to 1.5 eV": 1.26}, "shares_at_the_fermi_level_percent": {"La 5d": 68, "La 4f": 8, "Pt 5d": 3, "Au 5d": 2, "the rest": 20}, "states_at_the_fermi_level_per_eV_per_atom_of_its_element": {"La 5d": 1.16, "La 4f": 0.13, "Pt 5d": 0.12, "Au 5d": 0.07}}, "ground_state": {"method": "r²SCAN", "program": "our DFT code", "energy_above_hull_meV_per_atom": 42, "magnetic_order": "none"}, "notes_on_the_results": {"notes": ["Within 1.5 eV of the Fermi level the density of states, per eV and atom and averaged over about 0.1 eV, is highest (1.81) at the upper end of that range. Within 1.5 eV of the Fermi level it is lowest (0.15) at the lower end of that range."]}, "run_times": {"this_property": ["Our DFT code, r²SCAN single point with density of states (18 atoms, 5×5×5 k-mesh, 800-point k-mesh for the density of states): 2.6 min on 16 vCPUs (Intel Xeon)."]}}